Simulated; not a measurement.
{"formula": "PrYbS3", "space_group": "Cmcm", "property": "a calculation that gave no result", "of": {"calculation": "harmonic phonons", "settings": {"functional": "r2SCAN", "listed": true}}, "method": {"name": "harmonic phonons, for the crystal as relaxed in r²SCAN", "program": "our DFT code"}, "notes": ["The remaining notes are on the crystal's structure and ground state.", "One compound that might be among its lowest competing phases, Pr₄Yb₁₁S₂₂ (structure by analogy, space group C2/m, with 37 atoms in its primitive cell), went uncalculated, so the energy above the hull may be too low.", "Pr is calculated as trivalent, with its 4f electrons held in the core, so their moment and levels are left out. Its PAW file is pslibrary's, regenerated with an added f projector that was set by agreement with VASP.", "r²SCAN binds trivalent Yb too weakly, by about 0.6 eV for each Yb atom beyond its usual error, and divalent YbCl₂ by 0.4, in our tests against measurement. It also puts Yb's filled 4f levels too high, which narrows the gap of a compound of divalent Yb or closes it.", "The ground state's values with spin–orbit coupling are our DFT code's without it, plus the changes that VASP finds in r²SCAN, since our DFT code can't add it with our PAW files that hold 4f electrons in the core.", "r²SCAN can give a metal moments that are too large, or that the real one lacks, and can choose the wrong order."], "caution": "The crystal's structure or ground state is in some doubt; see the notes after the results.", "structure": {"cell": {"a": 3.918, "b": 12.61, "c": 9.549}, "sites": [["Pr", "4c", 0, 0.2531, 0.25], ["Yb", "4a", 0, 0, 0], ["S", "4c", 0, 0.915, 0.25], ["S", "8f", 0, 0.3574, 0.5644]], "relaxed_in": "r²SCAN", "starting_structure": "a calculated one from the Materials Project"}, "ground_state": {"method": "r²SCAN", "program": "our DFT code", "energy_above_hull_meV_per_atom": 16, "magnetic_order_without_the_4f_moments_of_Pr": "antiferromagnetic"}, "notes_on_the_results": {"notes": ["It was stopped before it finished.", "The remaining notes are on the crystal's structure and ground state.", "With an open 4f shell on Yb, the crystal may really have a gap: in our tests r²SCAN left none in NaYbS₂, to which HSE06 gave 2.2 eV.", "Spin–orbit coupling takes the ground state's density of states at the Fermi level from 0.15 to 0.23 per eV per atom."]}, "run_times": {"this_calculation": ["Our DFT code, r²SCAN single point, 3 runs (20 atoms, 160 k-points, spin-polarised): 22 to 39 min each on 16 vCPUs (AMD EPYC), summing to 84 min.", "Our DFT code, r²SCAN single point, 36 runs (20 atoms, 160 k-points, spin-polarised): 10 to 27 min each on 32 vCPUs, summing to 9.8 h.", "Our DFT code, r²SCAN single point, with its SCF unconverged, 126 runs (spin-polarised): from 13 min (20 atoms, 160 k-points) to 82 min (40 atoms, 80 k-points) on 16 vCPUs, summing to 91 h.", "Together these used 1793 vCPU-hours."]}}